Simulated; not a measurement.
{"formula": "Mg2Pd3As2", "space_group": "C2/m", "property": "optical response and colour of a metal", "method": {"name": "r²SCAN", "program": "dft", "known_error": "In our tests on 21 metals, its reflectance near 633 nm missed the measured one by 4 percentage points in the median, but by 19 to 28 in copper, TiN and AuAl₂, and in an earlier test by 38 in VN."}, "notes": ["The spectrum is that of independent particles, without local fields or spin–orbit coupling. The free electrons' damping isn't calculated, but taken as 0.1 eV. The transitions between bands are smeared by 0.1 eV, and their lifetimes, which would smooth peaks and dips, are left out.", "A reflectance is a flat surface's at normal incidence, and the colour is that of its mirror reflection in daylight. They and ε are means over polarisations. The film is free-standing and has that mean ε, and the sunlight is AM1.5G. The sphere is far smaller than the wavelength, and a value for a range is a mean over photon energy.", "The lowest plasmon is taken as the first energy at which ε₁ rises through zero with an ε₂ under 2, or under 5 if that zero is sharp. The strongest peak of energy loss can lie far higher. Over 8 eV ε₁ often grazes zero, so the plasmon can be many eV wide, and another zero could have counted. Its energy hasn't been tested against measurement."], "values": {"unscreened_plasma_energy_of_free_electrons_eV": 4.02, "least_unscreened_plasma_energy_over_polarisations_eV": 3.21, "polarisation_of_plasmon_and_onset": "in the direction in which the crystal conducts best", "lowest_plasmon_eV": 16.12, "interband_onset_eV": null, "reflectance_percent": {"450 nm": 43, "550 nm": 50, "633 nm": 50, "650 nm": 50}, "permittivity_at_633_nm": {"ε1": 0.33, "ε2": 14}, "interband_ε2": {"0.5 eV": 44, "0.75 eV": 41, "1 eV": 30, "1.25 eV": 22, "1.5 eV": 18, "2 eV": 14, "3 eV": 11, "5 eV": 6.7}, "colour_CIELAB": {"L*": 75, "a*": -1, "b*": 6, "C*": 6}, "sunlight_absorbed_by_an_opaque_piece_percent": 45, "daylight_through_a_10_nm_film_percent": 32, "width_of_hyperbolic_range_eV": 0.0, "absorption_of_a_small_sphere_in_water_um2_per_um3": {"400 to 700 nm": 19, "700 to 1350 nm": 6.7}, "mean_interband_ε2_from_800_to_2500_nm": 30}, "structure": {"cell": {"a": 10.306, "b": 3.747, "c": 6.651, "beta": 112.51}, "sites": [["Mg", "4i", 0.403, 0, 0.2556], ["Pd", "2a", 0, 0, 0], ["Pd", "4i", 0.1269, 0, 0.4525], ["As", "4i", 0.331, 0, 0.8036]], "relaxed_in": "r²SCAN", "starting_structure": "a calculated one from the Alexandria database"}, "ground_state": {"method": "r²SCAN", "program": "dft", "energy_above_hull_meV_per_atom": 55, "magnetic_order": "none"}, "notes_on_the_results": {"notes": ["The free electrons' plasma energy is 4.02 eV (4.5 at 43° from a, 4.2 along b and 3.2 at 20° from c). The plasmon is given for light polarised in the direction in which the crystal conducts best. That polarisation's ε₁ first rises through zero at 2.66 eV, but with an ε₂ of 9.1 that is too damped to count as a plasmon. The lowest zero that is sharp, or has little loss, is the plasmon at 16.12 eV.", "For light polarised in the direction in which the crystal conducts best, the ε₂ of the transitions between bands is already over 1 at 0.3 eV, the lowest energy that is looked at, so no onset is given. A clear window, in which it stays under 1 just above the plasmon, is looked for only where the plasmon lies under 5 eV.", "At 633 nm, by axis, ε is −7.1 + 13i at 46° from a, 1.7 + 15i along b and 6.4 + 15i at 23° from c. Depending on the polarisation, the reflectance runs from 44 to 60%, a contrast of 16 points.", "The absorption of a small sphere of it in water has no strong, clear peak between 0.5 and 5 eV, but rises to 70 μm² per μm³ by 5 eV. The sphere's plasmon needs ε₁ near −3.5 and a small ε₂.", "From 0.98 eV to 5.57 eV, ε₁ is negative for one polarisation and positive for another, and that is the widest of several such stretches. But to count as hyperbolic it has to be larger in size than ε₂ in both, and no such range is 0.05 eV wide. Within that stretch it comes nearest at 1.84 eV, where ε is −9.4 + 16i at 45° from a and 6.5 + 13i at 23° from c."]}, "run_times": {"this_property": ["r²SCAN single point with independent-particle optics (7 atoms, 525 k-points, 104 bands, k·p interpolation between the k-points): 82 s on 4 vCPUs (AMD EPYC)."]}}